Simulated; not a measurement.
{"subject": "Segregation of Sn in place of Si to the coincidence interface of Si-terminated CoSi2(111) with Ru(0001)", "series": ["Guests in place of Si at the coincidence interface of Si-terminated CoSi2(111) with Ru(0001), in which the guest changes", "Sn in place of Si at the interfaces of CoSi2 (fluorite), in which the other material or the faces that meet changes"], "method": "Plane-wave PAW r²SCAN, at a cutoff of 510 eV, with no spin–orbit coupling, zero-point energy or entropy. The periodic cell has 157 sites and one guest for every 0.86 nm² of the interface, 9.9 Å from its images. Its size is fixed, and its second interface, whose atoms are held, is 15.3 Å away across the CoSi2. The learned potential PET-MAD proposed forms at the interface from 48 starts. r²SCAN relaxed 6 of those forms, mostly the likeliest to be lowest. The perfect crystal, in a cell of 96 sites, was searched likewise. Throughout, the perfect crystal included, the guest replaces one Si atom. It may prefer another sort of site, which isn't compared here. A guest beside a vacancy wasn't tried, and a large one may lie lower there. Nor was it tried on the sites of the Ru or inside that, where it may lie lower. Relaxations ran to 0.015 eV/Å, looser than the program's default, on 4 k-points with a Gaussian smearing of 0.25 eV. Each energy is a single point on 27 k-points, at a smearing of 0.15 eV, with a search for lower electronic states, extrapolated to no smearing. In those the program solves a few k-points and interpolates to the rest, which isn't its default, and the search's trials take a coarser mesh. The other cells' meshes are about as dense. The other methods are such single points on r²SCAN's lowest structures, scaled to their own volume of CoSi2: PBEsol (390 eV, lengths × 0.9993) and RPBE (390 eV, lengths × 1.0144). Neighbours are an element's atoms up to 1.25 times as far as its nearest. A segregation energy is a form's energy less that of the guest's lowest form in the perfect crystal, so a negative one means that the interface binds it. Whether the guest would dissolve or precipitate isn't tested.", "known_errors": "In our tests on 6 cases at interfaces, twice the area moved the lowest segregation energy by 0.04 eV on average (8% of the mean size, and at most 0.11 eV), and the change in the work of separation by 0.07 eV on average (8% of the mean size, and at most 0.18 eV). Harder searches on other potentials found a form over 0.05 eV lower, in the bulk or at the interface, in none of 20 random cases, and on the faces in 4 of 20. None of those tests had a compound wire or SiO2. ", "lab_check": "Too few measurements could be compared to pass or fail our segregation energies at interfaces. Against the only one, a loosely measured enthalpy at Al's interface with Al₂O₃, r²SCAN bound the guest too weakly, by 57% of the measured size.", "clean_interface": {"method": "r²SCAN", "surface_cells_of_wire_and_partner": [7, 13], "angle_between_their_shortest_lattice_vectors_deg": 5.2, "wire_strain_percent": 0, "partner_principal_strains_percent": [2.0, 2.0], "wire_thickness_A": 15.3, "partner_thickness_A": 8.5, "wire_atoms_in_a_full_layer": 21, "wire_atoms_added_at_the_interface": 0, "wires_outer_layers": [{"atoms": 21, "spacing_from_the_partners_first_layer_A": 2.6}], "pairs_across_the_interface": {"Co-Ru": {"shortest_A": 2.7, "within_3.26_A": {"pairs_per_nm2": 17.5, "mean_A": 2.77}}, "Si-Ru": {"shortest_A": 2.28, "within_3.08_A": {"pairs_per_nm2": 29.2, "mean_A": 2.61}}}, "a_layer_of_the_wire": "It has 3 planes, over which its values are means. The outermost plane is 1.89 Å from the partner's first layer.", "work_of_separation_J_m2": 3.85, "work_of_parting_one_layer_within_the_wire_J_m2": 3.13, "found_by": "learned potentials' searches over translations and the number of the wire's formula units, with the lowest forms relaxed in r²SCAN. The orientation and termination were chosen, and the interface was kept sharp."}, "in_the_perfect_crystal": [{"form": "in place of Si", "r²SCAN": {"site_without_the_guest": {"neighbours": "4 Co at a mean 2.30 Å and 6 Si at a mean 2.66 Å", "Voronoi_volume_A3": 13.5}, "guest_to_neighbours_A": {"Co": [2.43, 2.43, 2.43, 2.43], "Si": [2.73, 2.73, 2.73, 2.73, 2.73, 2.73]}, "guest_Voronoi_volume_A3": 15.1, "largest_move_of_the_host_A": 0.13, "guest_Bader_charge_e": 0.59}}], "at_the_interface": [{"form": "in place of Si, 2.4 Å from the plane (the roomiest site)", "such_places_per_nm2": 3.5, "r²SCAN": {"site_without_the_guest": {"neighbours": "4 Co at a mean 2.34 Å and 6 Si at a mean 2.66 Å", "Voronoi_volume_A3": 13.6}, "guest_to_neighbours_A": {"Co": [2.47, 2.49, 2.5, 2.51], "Si": [2.69, 2.73, 2.77, 2.78, 2.82, 2.86]}, "guest_Voronoi_volume_A3": 15.7, "largest_move_of_the_host_A": 0.24, "guest_Bader_charge_e": 0.57, "segregation_energy_eV": -0.48}}, {"form": "in place of Si, 2.4 Å from the plane", "such_places_per_nm2": 1.17, "r²SCAN": {"site_without_the_guest": {"neighbours": "4 Co at a mean 2.30 Å, 6 Si at a mean 2.69 Å and 1 Ru at a mean 2.79 Å", "Voronoi_volume_A3": 13.0}, "guest_to_neighbours_A": {"Co": [2.41, 2.45, 2.45, 2.45], "Si": [2.72, 2.72, 2.72, 2.87, 2.87, 2.87], "Ru": [2.89]}, "guest_Voronoi_volume_A3": 14.9, "largest_move_of_the_host_A": 0.16, "guest_Bader_charge_e": 0.54, "segregation_energy_eV": -0.11}}, {"form": "in place of Si, 0.9 Å from the plane", "such_places_per_nm2": 1.17, "r²SCAN": {"site_without_the_guest": {"neighbours": "3 Co at a mean 2.29 Å, 3 Ru at a mean 2.46 Å and 3 Si at a mean 2.72 Å", "Voronoi_volume_A3": 13.1}, "guest_to_neighbours_A": {"Co": [2.43, 2.43, 2.43], "Ru": [2.59, 2.59, 2.59], "Si": [2.78, 2.78, 2.78]}, "guest_Voronoi_volume_A3": 14.9, "largest_move_of_the_host_A": 0.15, "guest_Bader_charge_e": 0.6, "segregation_energy_eV": 0.19}}, {"form": "in place of Si, 1.0 Å from the plane", "such_places_per_nm2": 3.5, "r²SCAN": {"site_without_the_guest": {"neighbours": "3 Co at a mean 2.28 Å, 3 Ru at a mean 2.62 Å and 3 Si at a mean 2.63 Å", "Voronoi_volume_A3": 13.1}, "guest_to_neighbours_A": {"Co": [2.38, 2.4, 2.53], "Ru": [2.44, 2.83, 2.9], "Si": [2.63, 2.74, 2.8]}, "guest_Voronoi_volume_A3": 15.0, "largest_move_of_the_host_A": 0.19, "guest_Bader_charge_e": 0.52, "segregation_energy_eV": 0.27}}, {"form": "in place of Si, 2.5 Å from the plane", "such_places_per_nm2": 3.5, "r²SCAN": {"site_without_the_guest": {"neighbours": "4 Co at a mean 2.32 Å and 6 Si at a mean 2.60 Å", "Voronoi_volume_A3": 13.0}, "guest_to_neighbours_A": {"Co": [2.39, 2.41, 2.43, 2.57], "Si": [2.59, 2.61, 2.64, 2.74, 2.75, 2.79]}, "guest_Voronoi_volume_A3": 14.7, "largest_move_of_the_host_A": 0.22, "guest_Bader_charge_e": 0.6, "segregation_energy_eV": 0.28}}, {"form": "in place of Si, 0.9 Å from the plane (the tightest site)", "such_places_per_nm2": 3.5, "r²SCAN": {"site_without_the_guest": {"neighbours": "3 Co at a mean 2.27 Å, 3 Ru at a mean 2.51 Å and 3 Si at a mean 2.64 Å", "Voronoi_volume_A3": 12.4}, "guest_to_neighbours_A": {"Co": [2.37, 2.45, 2.46], "Ru": [2.52, 2.59, 2.86, 2.92], "Si": [2.62, 2.7, 2.88]}, "guest_Voronoi_volume_A3": 14.3, "largest_move_of_the_host_A": 0.25, "guest_Bader_charge_e": 0.49, "segregation_energy_eV": 0.48}}], "lowest_form": {"segregation_energy_eV": {"r²SCAN": -0.48, "PBEsol": -0.54, "RPBE": -0.55}, "agreement": "The methods agree on the sign. In r²SCAN, PBEsol and RPBE the interface binds the guest. They span 0.07 eV, or 13% of the largest."}, "cohesion": {"method": "The cell is parted between its two materials by 13 Å of vacuum, with a dipole correction, and relaxed. The change in the work of separation is the guest's energy on the faces less that in its lowest form at the interface (Rice and Wang's measure), so a positive one strengthens it and a negative one embrittles it. This is ideal brittle parting, with no plasticity, and it matters only as far as the guest gathers there. r²SCAN relaxed 2 of the potential's forms on the faces. The two materials stay joined at the cell's second interface.", "lab_check": "This sort missed its lab check, of the sign of a guest's effect on adhesion. With the guest in the lowest form that counted on either face, r²SCAN (in some cases r²SCAN+rVV10) had the right sign in 12 of 13 cases where it lowers a measured adhesion, and in 6 of 11 where it raises one (3 of 11 before we found values on oxides' faces unsound, and stopped counting them). With the guest kept on the wire's face those were 9 of 13 and 9 of 11. Most of the measurements are loose, and a bare face can be far more reactive than a real one.", "with_the_guest_on_the_face_of_the_wire": {"form": "in place of Si, 0.6 Å beyond the outermost plane of the face of CoSi2", "r²SCAN": {"site_without_the_guest": {"neighbours": "3 Co at a mean 2.27 Å and 3 Si at a mean 2.59 Å"}, "guest_off_that_site_A": 0.65, "guest_to_neighbours_A": {"Co": [2.54, 2.54, 2.54], "Si": [3.0, 3.01, 3.01]}, "largest_move_of_the_host_A": 0.03, "guest_Bader_charge_e": 0.45, "change_in_work_function_eV": -0.23, "segregation_energy_eV": -1.85}, "change_in_work_of_separation_eV_per_guest": {"r²SCAN": -1.37, "PBEsol": -1.24, "RPBE": -1.21}, "at_this_coverage": {"r²SCAN": {"J_m2": -0.26, "percent_of_the_clean_work": -6.7}}, "agreement": "The methods agree on the sign. In r²SCAN, PBEsol and RPBE it lowers the work of this parting, which may not be the easiest. They span 0.16 eV, or 12% of the largest."}, "with_the_guest_on_the_face_of_the_other_material": "No form there counted, so there's no value, though that parting may be the easier one.", "notes_on_the_results": {"doubts": ["The clean CoSi2 parts more easily within itself, so this isn't where the joint would break, and its own atoms may also gain by staying on the other face."]}}, "structure": {"about": "The lowest form at the interface, relaxed in r²SCAN, in Å, from the guest outwards. The interface is normal to z.", "cell": [[9.396, 3.255, 0.0], [-7.517, 6.51, 0.0], [5.638, -1.085, 23.791]], "atoms": "Sn 0.00 0.00 0.00; Co 0.04 -0.07 -2.47; Co -2.09 -1.28 0.48; Co 1.88 -1.33 0.98; Co 0.01 2.23 1.15; Si 0.01 2.13 -1.64; Si -0.28 -2.30 1.46; Si -2.22 0.71 1.51; Si 1.90 -1.22 -1.63; Si 2.24 0.88 1.48; Si -1.90 -1.20 -1.78; Ru 0.38 -1.09 3.36; Si 1.84 3.13 -0.05; Si -1.83 3.17 -0.05; Si 3.71 -0.17 -0.22; Si -3.81 -0.01 -0.24; Si -1.76 -3.39 -0.24; Si -1.85 1.00 -3.22; Si 1.89 -3.35 -0.08; Ru -1.20 1.18 3.47; Si 1.89 1.02 -3.22; Si 0.04 -2.25 -3.19; Ru 1.35 1.46 3.48; Ru -2.39 -1.33 3.20; Co 3.82 2.01 0.47; Co -1.87 3.12 -2.36; Co 1.86 3.18 -2.36; Co -3.77 2.20 0.92; Co 3.74 -0.12 -2.47; Co -3.75 -0.04 -2.47; Co 1.89 -3.36 -2.35; Ru 2.98 -0.86 3.34; Co 0.12 -4.47 0.92; Co -1.81 -3.39 -2.47; Si -3.74 2.11 -1.54; Si 3.76 2.07 -1.76; Si 3.97 -2.06 1.43; Si 0.01 -0.10 -4.74; Ru 1.88 -3.38 2.81; Ru -0.17 3.54 3.48; Ru -0.86 -3.70 3.33; Si 0.00 4.22 -3.22; Ru -4.03 0.93 3.32; Si -3.74 -2.26 -3.21; Si 3.77 -2.30 -3.18; Ru 4.09 1.69 3.21; Ru 0.17 0.41 5.48; Si -5.53 0.79 1.40; Ru 2.54 3.95 3.36; Co 5.69 -1.05 0.45; Ru -1.01 -2.04 5.37; Si 5.58 0.96 1.50; Co -1.87 1.00 -5.51; Co 1.88 0.99 -5.51; Co 0.02 -2.28 -5.48; Si -1.88 3.15 -4.70; Si 1.89 3.16 -4.70; Ru 1.76 -1.84 5.41; Ru -2.63 0.16 5.39; Si 5.66 -1.18 -1.76; Si -3.75 -0.09 -4.75; Si 3.76 -0.10 -4.75; Si -1.87 -3.37 -4.76; Ru 2.95 0.72 5.40; Ru -1.51 2.72 5.48; Ru 1.33 3.03 5.48; Ru 4.60 -3.22 3.37; Si -5.66 1.00 -3.18; Si -1.86 -1.18 -6.21; Si 0.01 2.07 -6.29; Ru 5.78 -0.73 3.19; Si 1.88 -1.19 -6.27; Ru 0.61 -4.24 5.41; Co 0.01 4.22 -5.50; Co 3.75 -2.28 -5.46; Co -3.75 -2.27 -5.48; Ru 4.47 -1.54 5.38; Ru 3.27 -4.04 5.42; Ru -5.35 -0.02 5.38; Si -3.76 2.08 -6.27; Ru 0.32 -1.17 7.50; Ru -1.34 1.09 7.41; Ru 1.50 1.39 7.41; Ru 5.63 0.97 5.32; Si 7.45 -1.98 1.41; Si -7.47 2.05 -1.55; Co -5.63 1.00 -5.47; Si -5.63 3.15 -4.68; Ru -2.49 -1.41 7.49; Si 1.85 0.95 -7.79; Si -1.88 1.02 -7.79; Si 0.02 -2.31 -7.77; Ru 3.04 -0.86 7.53; Ru -0.88 -3.61 7.53; Si -5.63 -1.17 -6.21; Si 5.64 -1.19 -6.21; Ru 1.88 -3.37 7.57; Ru -4.05 0.88 7.53; Ru 4.24 1.63 7.49; Co -1.84 -1.17 -8.49; Co 0.00 2.06 -8.61; Si 0.04 4.21 -7.79; Ru 2.63 3.95 7.50; Co 1.85 -1.23 -8.60; Si -3.76 -2.28 -7.76; Ru 7.19 -1.23 5.40; Ru 4.56 -3.12 7.50; Si 0.02 -0.10 -9.40; Ru 0.16 0.57 9.42; Ru 5.76 -0.56 7.49; Si -3.78 4.23 -7.76; Co -3.77 2.11 -8.59; Si -5.62 1.00 -7.76; Ru -1.02 -1.97 9.57; Ru -2.54 0.16 9.52; Ru -1.37 2.66 9.42; Ru 1.21 2.94 9.42; Si -3.76 -0.11 -9.20; Si 3.76 -0.11 -9.20; Si -1.88 -3.36 -9.20; Ru 1.73 -1.71 9.68; Ru 2.91 0.81 9.52; Si -7.51 2.06 -6.27; Si -1.88 3.12 -9.39; Co 5.64 -1.24 -8.49; Co -5.68 -1.17 -8.49; Ru 0.52 -4.33 9.68; Ru 4.54 -1.56 9.57; Ru 7.34 -2.81 7.41; Ru 4.00 3.19 9.57; Si -1.86 -1.15 -10.72; Ru 3.39 -4.07 9.68; Si 0.00 2.06 -10.86; Si 1.88 -1.23 -10.87; Si -5.64 3.15 -9.44; Si 0.04 -0.34 11.50; Co -7.47 2.05 -8.60; Ru 5.64 0.97 10.14; Si -3.78 2.07 -10.87; Co 0.07 -0.04 -11.83; Ru 7.14 -1.31 9.52; Co 0.00 2.06 11.80; Co -3.79 -0.17 -11.42; Si 3.64 -0.30 11.47; Si -7.54 -0.10 -9.39; Co 3.82 -0.11 -11.42; Co -1.91 -3.31 -11.42; Si -1.85 5.27 -10.72; Si -3.86 0.08 11.47; Si 1.88 -3.37 11.48; Si 2.05 3.29 11.50; Si -5.69 -1.21 -10.72; Co -1.86 3.04 -11.83; Si 5.42 -3.30 11.50; Si -7.49 2.07 -10.87; Si 7.73 -0.12 11.47; Co -7.62 -0.08 -11.83"}, "run_times": ["relaxations with the learned potential PET-MAD, which propose the guest's sites, 3 runs (96 to 157 atoms): 84 to 350 s each on 16 vCPUs (AMD EPYC, Intel Xeon).", "r²SCAN relaxation, 10 runs (96 to 157 atoms): 70 to 503 s each on 8 vCPUs (AMD EPYC, Intel Xeon).", "r²SCAN single point, with a search for lower electronic states, in the DFT code, 2 runs (96 atoms): 477 to 589 s each on 8 vCPUs (AMD EPYC).", "PBEsol stresses of the perfect crystal, for its lattice, in the DFT code (3 atoms): 6 s on 16 vCPUs (AMD EPYC).", "PBEsol single point, with a search for lower electronic states, in the DFT code, 2 runs (96 atoms): 176 to 441 s each on 8 vCPUs (AMD EPYC, Intel Xeon).", "RPBE stresses of the perfect crystal, for its lattice, in the DFT code (3 atoms): 6 s on 16 vCPUs (AMD EPYC).", "RPBE single point, with a search for lower electronic states, in the DFT code, 2 runs (96 atoms): 163 to 610 s each on 8 vCPUs (AMD EPYC, Intel Xeon).", "r²SCAN single point, with a search for lower electronic states, in the DFT code, 8 runs (157 atoms): 708 to 1,864 s each on 16 vCPUs (AMD EPYC, Intel Xeon).", "PBEsol single point, with a search for lower electronic states, in the DFT code, 2 runs (157 atoms): 302 to 888 s each on 16 vCPUs (AMD EPYC, Intel Xeon).", "PBEsol single point, with a search for lower electronic states, in the DFT code (157 atoms): 26 s on one H200.", "RPBE single point, with a search for lower electronic states, in the DFT code, 2 runs (157 atoms): 308 to 1,054 s each on 16 vCPUs (AMD EPYC, Intel Xeon).", "RPBE single point, with a search for lower electronic states, in the DFT code (157 atoms): 28 s on one H200.", "r²SCAN relaxation (157 atoms): 15 s on one H200.", "r²SCAN relaxation, 3 runs (157 atoms): 15 to 19 s each on one H100.", "r²SCAN single point, with a search for lower electronic states, in the DFT code, 2 runs (157 atoms): 76 to 82 s each on one H100.", "PBEsol single point, with a search for lower electronic states, in the DFT code, 2 runs (157 atoms): 32 to 34 s each on one H100.", "RPBE single point, with a search for lower electronic states, in the DFT code, 2 runs (157 atoms): 31 to 40 s each on one H100."]}